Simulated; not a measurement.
{"formula": "CrB2", "space_group": "P6/mmm", "property": "the elastic constants, and the bulk, shear and Young's moduli", "method": {"name": "small strains, starting from the crystal as relaxed in vdW-DF3-opt2", "program": "VASP 6.6.1", "run_in": "vdW-DF3-opt2", "as_run": ["VASP strained the relaxed crystal, in vdW-DF3-opt2."], "in_general": "The cell is strained slightly along each independent direction, its atoms are relaxed, and the elastic constants are read from the stresses, in the ground state's own method and magnetic order. The moduli are Hill's means for a dense polycrystal at 0 K. They say how a perfect crystal gives at first, and nothing of when it yields or breaks. Our DFT code, VASP or ABINIT gives the forces and stresses, and our own scripts fit the constants to them. Outside our DFT code they also relax the atoms, and they correct VASP's stress for its cutoff."}, "notes": ["VASP strained the relaxed crystal, in vdW-DF3-opt2."], "structure": {"cell": {"a": 2.945, "c": 3.033}, "sites": [["Cr", "1a", 0, 0, 0], ["B", "2d", "1/3", "2/3", 0.5]], "relaxed_in": "vdW-DF3-opt2", "starting_structure": "a measured one from the Crystallography Open Database"}, "values": {"bulk_modulus_in_GPa": 267, "shear_modulus_in_GPa": 193, "Young's_modulus_in_GPa": 467}, "notes_on_the_results": {"notes": ["Elastic constants in GPa (atoms relaxed under strains of about 2%, x along a and y in the plane of a and b, averaged over magnetic domains): C₁₁ = 620, C₁₂ = 145, C₁₃ = 115, C₃₃ = 447, C₄₄ = 156.", "A polycrystal, by Hill's mean: bulk modulus 267 GPa, shear modulus 193 GPa, Young's modulus 467 GPa, Poisson's ratio 0.21."]}, "run_times": {"this_calculation": ["The learned potential PET-OMat, finite-difference Hessian to precondition DFT's relaxation, 7 runs (12 atoms): 10 to 11 s each on 4 vCPUs (AMD EPYC), summing to 72 s.", "VASP, vdW-DF3-opt2 relaxation in a fixed cell for the elastic constants, 7 runs (12 atoms, 2,090 k-points, spin-polarised): from 16 min (2 steps) to 38 min (3 steps) on 16 vCPUs, summing to 3.8 h.", "Together these used 61 vCPU-hours."]}}